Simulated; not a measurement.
{"formula": "Ti2Rh3Zn", "space_group": "P4/mmm", "property": "orbital make-up of the electronic states", "method": {"name": "r²SCAN, with Löwdin's projections of the states", "program": "our DFT code", "known_error": "In our tests on 61 crystals, our DFT code and VASP agreed within 0.05 eV on a centre and 1 point on a share nine times in ten, but another choice of orbitals often changes a share by 10 to 60% of itself, and typically moves a centre by 0.1 eV, or by 0.3 for an early metal's d and 0.7 for a metal's p."}, "notes": ["Our DFT code projects the states on free atoms' orbitals, made orthogonal by Löwdin's method, and our own script averages over energy, so counts and shares are approximate.", "A shell's centre is the mean energy of the middle 80% of its filled states, over all its element's atoms, and its marks are the means around their 10% and 90% points. Its count includes its share of the bonds, so a formally empty shell has one too.", "In our tests against measurement (in arXiv:1505.05245 and arXiv:2007.11150), r²SCAN put the d states of Zn and Cd 1.6 to 3.2 eV too high.", "Energies are from the Fermi level, and states are counted down to −12 eV, or −17 for Ti 3d and Zn 3d. A shell may have gaps between its marks, so its centre is a mean and needn't be a level. Weight in a distant band can pull a mark far out, and the centre too.", "Densities of states are of both spins, and are converged to about 5%, except beside narrow peaks and in dips. Those at the Fermi level are averaged over about 0.1 eV, so beside a steep edge they take in its tail.", "The rest of the states lies in shells that aren't named, such as most elements' outer s, or in no orbital, as between the atoms. Most metals' empty p shells aren't projected on, so their neighbours' counts and shares take in part of that weight."], "values": {"filled_shells": {"Ti 3d": {"electrons_per_atom": 2.7, "centre_eV": -3.13, "lower_mark_eV": -5.0, "upper_mark_eV": -0.8}, "Rh 4d": {"electrons_per_atom": 8.4, "centre_eV": -3.43, "lower_mark_eV": -5.1, "upper_mark_eV": -1.8}, "Zn 3d": {"electrons_per_atom": 10.0, "centre_eV": -7.62, "lower_mark_eV": -7.8, "upper_mark_eV": -6.8}}, "states_at_the_fermi_level_per_eV_per_atom": 0.57, "mean_states_per_eV_per_atom_in_ranges_from_the_fermi_level": {"−1.5 to 0 eV": 0.36, "−0.3 to 0 eV": 0.45, "0 to 0.3 eV": 1.1, "0 to 1.5 eV": 1.29}, "shares_at_the_fermi_level_percent": {"Ti 3d": 48, "Rh 4d": 39, "the rest": 12}, "states_at_the_fermi_level_per_eV_per_atom_of_its_element": {"Ti 3d": 0.82, "Rh 4d": 0.45, "Zn 3d": 0.004}}, "structure": {"cell": {"a": 3.11, "c": 8.852}, "sites": [["Ti", "2g", 0, 0, 0.1762], ["Rh", "1c", 0.5, 0.5, 0], ["Rh", "2h", 0.5, 0.5, 0.3308], ["Zn", "1b", 0, 0, 0.5]], "relaxed_in": "r²SCAN", "starting_structure": "a calculated one from the Alexandria database"}, "ground_state": {"method": "r²SCAN", "program": "our DFT code", "energy_above_hull_meV_per_atom": 35, "magnetic_order": "none"}, "notes_on_the_results": {"notes": ["Within 1.5 eV of the Fermi level the density of states, per eV and atom and averaged over about 0.1 eV, is highest (1.61) at +1.10 eV. Within 1.5 eV of the Fermi level it is lowest (0.23) at −0.75 eV."]}, "run_times": {"this_property": ["Our DFT code, r²SCAN single point with density of states (6 atoms, 484 k-points, 3,528-point k-mesh for the density of states): 38 s on 4 vCPUs (Intel Xeon)."]}}